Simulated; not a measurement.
{"formula": "Gd2Zn17", "space_group": "R-3m", "property": "Bader charges", "method": {"name": "r²SCAN, with Bader's analysis of the density", "program": "our DFT code", "known_error": "In our tests on over 100 crystals, our DFT code's and VASP's mean charges of an element differed by 0.01 e in the median, and by about 0.3 e at most, in perchlorates, where our DFT code's match a calculation with all the electrons."}, "notes": ["Sites are numbered by element in the order of the structure's list, and are given only where an element's atoms differ by 0.05 e or more.", "A Bader charge is not an oxidation state: in a salt it's usually smaller, and in an alloy it also counts how the atoms share the space.", "Our own script averages the atoms' charges, and gives any maximum of the density on a bond between two like atoms of a non-metal or metalloid to those atoms.", "Electrons between the atoms, as in an electride, count as an atom's unless the density has a maximum there.", "The remaining notes are on the crystal's structure and ground state.", "r²SCAN can choose the wrong magnetic order in a metal."], "values": {"mean_charges_e": {"Gd": 1.48, "Zn": -0.17}, "charges_of_unlike_sites_e": {"Zn1": -0.12, "Zn2": -0.13, "Zn3": -0.18, "Zn4": -0.21}, "mean_basin_volumes_Å3": {"Gd": 18.4, "Zn": 15.2}}, "structure": {"cell": {"a": 8.877, "c": 12.995}, "sites": [["Gd", "6c", 0, 0, 0.3357], ["Zn", "6c", 0, 0, 0.099], ["Zn", "9d", 0.5, 0, 0.5], ["Zn", "18f", 0.2945, 0, 0], ["Zn", "18h", 0.1628, 0.8372, 0.4868]], "relaxed_in": "r²SCAN", "starting_structure": "a measured one from the Crystallography Open Database"}, "ground_state": {"method": "r²SCAN", "program": "our DFT code", "energy_above_hull_meV_per_atom": 0, "magnetic_order": "antiferromagnetic"}, "run_times": {"this_property": ["Our DFT code, r²SCAN single point with Bader charges (38 atoms, 200 k-points, spin-polarised): 8.8 min on 16 vCPUs (AMD EPYC)."]}}